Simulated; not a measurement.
{"formula": "LiSr2Si3", "space_group": "Fddd", "property": "Seebeck coefficient against doping and temperature", "of": {"carriers": "electrons"}, "method": {"name": "Boltzmann equation at a constant relaxation time, on HSE06's bands with spin–orbit coupling, as our own script fitted them to its levels and r²SCAN's", "program": "The DFT code and BoltzTraP2 26.3.1", "known_error": "In our tests on five undoped semimetals at 300 K, it had the wrong sign in two, and missed the measured coefficients by 8 to 79 μV/K, while it gave another, Fe₂VAl, a false gap of about 1 eV. In later tests with the DFT code on ScAs and WSi₂, whose bands overlap by over 1 eV, it had the right signs, and missed their small coefficients by up to 7 μV/K. In our tests on 16 doped crystals with gaps under 1 eV in r²SCAN, it missed 66 measured coefficients by 20 μV/K in the median, and nine in ten by under 70."}, "notes": ["BoltzTraP2 interpolated the bands from 215 k-points that symmetry leaves distinct, and misses further points near the edges by about 4 meV.", "Each mass is that of one parabolic band with as many electrons and the same conductivity or Seebeck coefficient. Those are of the electrons alone, and count the undoped crystal's own among them.", "The values without an axis are for grains of all orientations side by side.", "While one sign of carrier conducts, the coefficient depends on how the relaxation time changes with energy, and not on its length. The second set of values has scattering in proportion to the density of states, which in doped crystals missed measurements by more, nearly always falling short, and sometimes had the wrong sign. Among undoped semimetals it had the measured sign in CoSi, NbP, NbAs, TaAs and ScAs, but on r²SCAN's bands not in Fe₂VAl.", "Doping only moves the Fermi level in the static crystal's bands, which is crude at 10²¹ per cm³. Phonon drag and polarons are left out, and whether the crystal can be so doped or so heated isn't calculated."], "caution": "Some of these results are doubtful; see the notes after them.", "structure": {"origin_choice": 2, "cell": {"a": 8.523, "b": 14.813, "c": 18.245}, "sites": [["Li", "16f", 0.125, 0.2922, 0.125], ["Sr", "16g", 0.125, 0.125, 0.0009], ["Sr", "16g", 0.125, 0.125, 0.5006], ["Si", "16f", 0.125, 0.4642, 0.125], ["Si", "32h", 0.1154, 0.2949, 0.878]], "relaxed_in": "r²SCAN", "starting_structure": "a calculated one from the Materials Project"}, "values": {"net_doping_per_cm3": [1e+18, 1e+19, 1e+20, 1e+21], "seebeck_coefficient_microvolt_per_K": {"300 K": [48, 25, -100, -59], "600 K": [3, -5, -81, -104], "900 K": [-31, -35, -70, -126]}, "seebeck_coefficient_with_scattering_by_density_of_states_microvolt_per_K": {"300 K": [-14, -25, -45, -23], "600 K": [-7, -10, -35, -48], "900 K": [-4, -6, -21, -60]}, "seebeck_coefficient_by_axis_microvolt_per_K": {"a": {"300 K": [-86, -99, -115, -53], "600 K": [-124, -129, -159, -97], "900 K": [-135, -137, -154, -124]}, "b": {"300 K": [111, 92, -99, -71], "600 K": [35, 27, -62, -117], "900 K": [-22, -26, -65, -139]}, "c": {"300 K": [100, 81, -63, -23], "600 K": [119, 114, 54, -52], "900 K": [118, 116, 96, -56]}}, "conductivity_over_relaxation_time_1e18_per_ohm_m_s": {"300 K": [2.2, 2.2, 3.5, 31], "600 K": [5.8, 5.8, 6.3, 30], "900 K": [11, 11, 11, 30]}, "conductivity_over_relaxation_time_by_axis_1e18_per_ohm_m_s": {"a": {"300 K": [2.0, 2.2, 5.1, 45], "600 K": [5.5, 5.6, 7.6, 43], "900 K": [10, 10, 12, 40]}, "b": {"300 K": [3.0, 2.8, 3.5, 43], "600 K": [8.0, 7.9, 8.0, 42], "900 K": [15, 15, 15, 42]}, "c": {"300 K": [1.6, 1.5, 1.9, 6.3], "600 K": [3.8, 3.7, 3.2, 6.1], "900 K": [6.3, 6.3, 5.6, 6.1]}}, "undoped_seebeck_coefficient_microvolt_per_K": {"300 K": 50, "600 K": 4, "900 K": -31}, "undoped_seebeck_coefficient_with_scattering_by_density_of_states_microvolt_per_K": {"300 K": -13, "600 K": -7, "900 K": -4}, "undoped_seebeck_coefficient_by_axis_microvolt_per_K": {"a": {"300 K": -84, "600 K": -123, "900 K": -134}, "b": {"300 K": 114, "600 K": 36, "900 K": -22}, "c": {"300 K": 102, "600 K": 119, "900 K": 118}}, "undoped_conductivity_over_relaxation_time_1e18_per_ohm_m_s": {"300 K": 2.2, "600 K": 5.8, "900 K": 11}, "undoped_conductivity_over_relaxation_time_by_axis_1e18_per_ohm_m_s": {"a": {"300 K": 2.0, "600 K": 5.4, "900 K": 10}, "b": {"300 K": 3.0, "600 K": 8.0, "900 K": 15}, "c": {"300 K": 1.6, "600 K": 3.8, "900 K": 6.3}}, "undoped_carriers_of_each_sign_per_cm3": {"300 K": 2.9e+19, "600 K": 8.8e+19, "900 K": 1.8e+20}, "fermi_level_above_the_conduction_band_bottom_eV": {"300 K": [0.01, 0.02, 0.07, 0.26], "600 K": [0.02, 0.03, 0.06, 0.24], "900 K": [0.02, 0.03, 0.05, 0.22]}, "conductivity_mass_in_electron_masses": {"300 K": [0.83, 0.83, 0.87, 0.9], "600 K": [0.89, 0.89, 0.89, 0.93], "900 K": [0.93, 0.93, 0.93, 0.99]}, "seebeck_mass_in_electron_masses": {"300 K": [0.94, 0.94, 1.1, 2.0], "600 K": [1.4, 1.4, 1.5, 1.9], "900 K": [1.6, 1.6, 1.7, 1.8]}, "highest_power_factor_over_relaxation_time_1e10_W_per_m_K2_s": {"300 K": 11, "600 K": 33, "900 K": 47}, "doping_at_that_power_factor_per_cm3": {"300 K": 7e+20, "600 K": 1e+21, "900 K": 1e+21}, "seebeck_coefficient_at_that_power_factor_microvolt_per_K": {"300 K": -69, "600 K": -105, "900 K": -126}, "with_a_coefficient_of_at_least_100_microvolt_per_K": {"highest_power_factor_over_relaxation_time_1e10_W_per_m_K2_s": {"300 K": 7.4}, "doping_at_that_power_factor_per_cm3": {"300 K": 2e+20}, "seebeck_coefficient_at_that_power_factor_microvolt_per_K": {"300 K": -100}}, "overlap_of_these_bands_eV": 0.01}, "ground_state": {"method": "r²SCAN", "program": "dft", "energy_above_hull_meV_per_atom": 0, "magnetic_order": "none"}, "notes_on_the_results": {"notes": ["The bands are r²SCAN's, corrected by a fit to HSE06's own levels at 47 k-points. Near the edges the fit misses a point that is left out of it by about 15 meV, on average.", "The bands have an overlap of 0.01 eV, against next to no gap or overlap in r²SCAN with spin–orbit coupling. A narrow gap or an overlap can change much with the method, and these results with it. HSE06 was made self-consistent on a thin k-mesh, which can widen a narrow gap by about 0.05 eV.", "Within 0.3 eV of their bottom, the conduction bands have minima at Γ (one valley). Near the conduction band's bottom the fit misses one of HSE06's own levels by 27 meV, so a valley there may be only the fit's, and the electrons' masses and coefficients may be well off.", "If the real crystal has a gap, even HSE06 may leave it too narrow or closed, since the structure was relaxed without one, which can move the bonds that set it.", "The undoped crystal's own electrons and holes change the coefficient by 10 μV/K or more up to 10²⁰ per cm³ at 300 K, up to 10²⁰ at 600 K and up to 10²¹ at 900 K, and the second set's often at heavier doping and lower temperature too. Those values, of which some even have their sign reversed, hang on the overlap, and on giving electrons and holes the same relaxation time.", "The undoped values hang on the overlap, and the coefficient above all on the assumption that electrons and holes have the same relaxation time. At 300 and 600 K the two sets disagree even in its sign, so the bands alone don't settle it.", "The highest power factor is sought among the dopings of 10¹⁷ to 10²¹ per cm³ that give the coefficient the carriers' own sign, and leave the Fermi level within 0.5 eV of the overlap. At 900 K it is still rising at one of those limits. At 300 K its coefficient is under 100 μV/K in size, so the carriers' own conduction of heat would leave a poor thermoelectric.", "The remaining notes are on the crystal's structure and ground state.", "The ground state's bands, in r²SCAN, touch or overlap only slightly, and that functional can close a real gap."]}, "run_times": {"this_property": ["r²SCAN+SOC single point with band energies, 7 runs (24 atoms, 5×5×5 k-mesh): from 49 s (bands at 24 k-points) to 3.1 min (bands at 56 k-points) on 16 vCPUs, summing to 11 min.", "Gaussian-process model of a hybrid's correction to the bands, 4 runs: 1 to 3 s each on 4 vCPUs (AMD EPYC), summing to 8 s.", "HSE06+SOC single point with band energies, 3 runs (24 atoms, 2×2×2 k-mesh, light settings): from 2.1 min (bands at 12 k-points) to 4.1 min (bands at 18 k-points) on 32 vCPUs (Intel Xeon), summing to 9.1 min.", "BoltzTraP2, band interpolation and Boltzmann transport (24 atoms, 13 bands, 215 irreducible k-points): 5 s on 4 vCPUs (AMD EPYC).", "BoltzTraP2, band interpolation and search for valleys (24 atoms, 13 bands, 215 irreducible k-points): 4 s on 4 vCPUs (AMD EPYC).", "Together these used 7.8 vCPU-hours."]}}